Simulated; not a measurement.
{"series": "Ions by the loss of F from TaHₙF2, in the gas", "what_changes": "the number of H ligands, n", "about": "These values are gathered from the members' own records, and the series may have further members that aren't given here. A pair of members is compared in the methods that have both. The methods disagree on it if two put it in opposite orders, each by more than any stated margin, and it's otherwise too close to tell if one is within that margin. Signs are counted likewise. A percentage is null where the mean size is within the margin. Agreement between methods doesn't show that they're right.", "quantities": [{"quantity": "the threshold at 0 K of dissociative attachment, with the electron on what is lost, in eV", "methods_and_checks": ["A threshold is the least energy that an electron has to bring for the parts at rest, with no barrier or resonance calculated, and a negative one means that the step gives out energy. Single points in PySCF, in a triple-zeta basis with diffuse functions (quadruple zeta for CCSD(T)), on ωB97X-D3(BJ) structures, with a shared spin–orbit shift and, unless the value is vertical, zero-point energy. A member may never have been made. Each ion has the lowest form that any start reached. Other isomers weren't searched for, and may lie lower. Thresholds of attachment aren't checked against measurements."], "members": [{"member": "e⁻ + TaF2 → TaF + F⁻", "note": "The methods disagree on the spin of TaF2: the doublet is lower in ωB97M-V, by up to 0.05 eV. The relaxed TaF2 is taken as the quartet in every method. In the reference determinant of CCSD(T), TaF is a mixture of spins (⟨S²⟩ is 2.16, against 2.00 for a pure triplet), which makes CCSD(T) and B2GP-PLYP-D3(BJ) less sure.", "ωB97M-V": 3.04, "PBE0-D3(BJ)": 3.43, "r²SCAN-D4": 3.68, "B2GP-PLYP-D3(BJ)": 3.25, "CCSD(T)": 3.11}, {"member": "e⁻ + TaHF2 → TaHF + F⁻", "note": "The singlet of TaHF2 lies too close to its triplet to be sure of its spin. The doublet of TaHF lies too close to its quartet to be sure of its spin.", "ωB97M-V": 3.6, "PBE0-D3(BJ)": 3.57, "r²SCAN-D4": 3.7, "B2GP-PLYP-D3(BJ)": 3.62, "CCSD(T)": 3.59}, {"member": "e⁻ + TaH2F2 → TaH2F + F⁻", "ωB97M-V": 3.34, "PBE0-D3(BJ)": 3.3, "r²SCAN-D4": 3.42, "B2GP-PLYP-D3(BJ)": 3.33, "CCSD(T)": 3.33}], "agreement": {"margin": 0.05, "all methods": {"on_each_member's_sign": {"agree": 3, "disagree": 0}, "on_each_pair's_order": {"agree": 1, "disagree": 1, "too_close_to_tell": 1}}, "PBE0-D3(BJ) against ωB97M-V": {"on_each_member's_sign": {"agree": 3, "disagree": 0}, "on_each_pair's_order": {"agree": 2, "disagree": 1}, "mean_difference": 0.107, "mean_absolute_difference_as_percent_of_the_mean_size": 4.6, "mean_absolute_difference_in_changes_between_members_as_percent_of_their_mean_size": 76.8}, "r²SCAN-D4 against ωB97M-V": {"on_each_member's_sign": {"agree": 3, "disagree": 0}, "on_each_pair's_order": {"agree": 1, "disagree": 1, "too_close_to_tell": 1}, "mean_difference": 0.273, "mean_absolute_difference_as_percent_of_the_mean_size": 8.2, "mean_absolute_difference_in_changes_between_members_as_percent_of_their_mean_size": 100.0}, "B2GP-PLYP-D3(BJ) against ωB97M-V": {"on_each_member's_sign": {"agree": 3, "disagree": 0}, "on_each_pair's_order": {"agree": 3, "disagree": 0}, "mean_difference": 0.0733, "mean_absolute_difference_as_percent_of_the_mean_size": 2.4, "mean_absolute_difference_in_changes_between_members_as_percent_of_their_mean_size": 39.3}, "CCSD(T) against ωB97M-V": {"on_each_member's_sign": {"agree": 3, "disagree": 0}, "on_each_pair's_order": {"agree": 3, "disagree": 0}, "mean_difference": 0.0167, "mean_absolute_difference_as_percent_of_the_mean_size": 0.9, "mean_absolute_difference_in_changes_between_members_as_percent_of_their_mean_size": 14.3}}}, {"quantity": "the threshold at 0 K of dissociative ionisation, in eV", "methods_and_checks": ["A threshold is the least energy that an electron has to bring for the parts at rest, with no barrier or resonance calculated, and a negative one means that the step gives out energy. Single points in PySCF, in a triple-zeta basis with diffuse functions (quadruple zeta for CCSD(T)), on ωB97X-D3(BJ) structures, with a shared spin–orbit shift and, unless the value is vertical, zero-point energy. A member may never have been made. Each ion has the lowest form that any start reached. Other isomers weren't searched for, and may lie lower. The check that follows covers only the members that are marked as within it. On 16 measured thresholds of dissociative ionisation (of halomethanes, three hydrides and three carbonyls), ωB97M-V is off by a mean of 0.25 eV (2.1%), which passes the limit of 3% that was set beforehand, as do its trends."], "members": [{"member": "e⁻ + TaF2 → TaF⁺ + F + 2 e⁻", "note": "The methods disagree on the spin of TaF2: the doublet is lower in ωB97M-V, by up to 0.05 eV. The relaxed TaF2 is taken as the quartet in every method.", "ωB97M-V": 14.12, "PBE0-D3(BJ)": 14.1, "r²SCAN-D4": 14.29, "B2GP-PLYP-D3(BJ)": 14.18, "CCSD(T)": 14.17}, {"member": "e⁻ + TaHF2 → TaHF⁺ + F + 2 e⁻", "note": "The singlet of TaHF2 lies too close to its triplet to be sure of its spin.", "ωB97M-V": 14.45, "PBE0-D3(BJ)": 14.39, "r²SCAN-D4": 14.55, "B2GP-PLYP-D3(BJ)": 14.47, "CCSD(T)": 14.5}, {"member": "e⁻ + TaH2F2 → TaH2F⁺ + F + 2 e⁻", "ωB97M-V": 14.56, "PBE0-D3(BJ)": 14.45, "r²SCAN-D4": 14.6, "B2GP-PLYP-D3(BJ)": 14.55, "CCSD(T)": 14.59}], "agreement": {"margin": 0.05, "all methods": {"on_each_member's_sign": {"agree": 3, "disagree": 0}, "on_each_pair's_order": {"agree": 2, "disagree": 0, "too_close_to_tell": 1}}, "PBE0-D3(BJ) against ωB97M-V": {"on_each_member's_sign": {"agree": 3, "disagree": 0}, "on_each_pair's_order": {"agree": 3, "disagree": 0}, "mean_difference": -0.0633, "mean_absolute_difference_as_percent_of_the_mean_size": 0.4, "mean_absolute_difference_in_changes_between_members_as_percent_of_their_mean_size": 20.5}, "r²SCAN-D4 against ωB97M-V": {"on_each_member's_sign": {"agree": 3, "disagree": 0}, "on_each_pair's_order": {"agree": 2, "disagree": 0, "too_close_to_tell": 1}, "mean_difference": 0.103, "mean_absolute_difference_as_percent_of_the_mean_size": 0.7, "mean_absolute_difference_in_changes_between_members_as_percent_of_their_mean_size": 29.5}, "B2GP-PLYP-D3(BJ) against ωB97M-V": {"on_each_member's_sign": {"agree": 3, "disagree": 0}, "on_each_pair's_order": {"agree": 3, "disagree": 0}, "mean_difference": 0.0233, "mean_absolute_difference_as_percent_of_the_mean_size": 0.2, "mean_absolute_difference_in_changes_between_members_as_percent_of_their_mean_size": 15.9}, "CCSD(T) against ωB97M-V": {"on_each_member's_sign": {"agree": 3, "disagree": 0}, "on_each_pair's_order": {"agree": 3, "disagree": 0}, "mean_difference": 0.0433, "mean_absolute_difference_as_percent_of_the_mean_size": 0.3, "mean_absolute_difference_in_changes_between_members_as_percent_of_their_mean_size": 4.5}}}, {"quantity": "the threshold at 0 K of dissociative attachment, with the electron on what remains, in eV", "methods_and_checks": ["A threshold is the least energy that an electron has to bring for the parts at rest, with no barrier or resonance calculated, and a negative one means that the step gives out energy. Single points in PySCF, in a triple-zeta basis with diffuse functions (quadruple zeta for CCSD(T)), on ωB97X-D3(BJ) structures, with a shared spin–orbit shift and, unless the value is vertical, zero-point energy. A member may never have been made. Each ion has the lowest form that any start reached. Other isomers weren't searched for, and may lie lower. Thresholds of attachment aren't checked against measurements."], "members": [{"member": "e⁻ + TaF2 → TaF⁻ + F", "note": "The methods disagree on the spin of TaF2: the doublet is lower in ωB97M-V, by up to 0.05 eV. The relaxed TaF2 is taken as the quartet in every method.", "ωB97M-V": 5.83, "PBE0-D3(BJ)": 5.95, "r²SCAN-D4": 6.18, "B2GP-PLYP-D3(BJ)": 6.06, "CCSD(T)": 5.88}, {"member": "e⁻ + TaHF2 → TaHF⁻ + F", "note": "The singlet of TaHF2 lies too close to its triplet to be sure of its spin. In the reference determinant of B2GP-PLYP-D3(BJ), TaHF⁻ is a mixture of spins (⟨S²⟩ is 2.18, against 2.00 for a pure triplet), which makes B2GP-PLYP-D3(BJ) less sure.", "ωB97M-V": 5.76, "PBE0-D3(BJ)": 5.85, "r²SCAN-D4": 6.12, "B2GP-PLYP-D3(BJ)": 5.9, "CCSD(T)": 5.72}, {"member": "e⁻ + TaH2F2 → TaH2F⁻ + F", "note": "The doublet of TaH2F⁻ lies too close to its quartet to be sure of its spin.", "ωB97M-V": 6.03, "PBE0-D3(BJ)": 5.81, "r²SCAN-D4": 5.97, "B2GP-PLYP-D3(BJ)": 6.12, "CCSD(T)": 6.0}], "agreement": {"margin": 0.05, "all methods": {"on_each_member's_sign": {"agree": 3, "disagree": 0}, "on_each_pair's_order": {"agree": 1, "disagree": 2}}, "PBE0-D3(BJ) against ωB97M-V": {"on_each_member's_sign": {"agree": 3, "disagree": 0}, "on_each_pair's_order": {"agree": 1, "disagree": 1, "too_close_to_tell": 1}, "mean_difference": -0.00333, "mean_absolute_difference_as_percent_of_the_mean_size": 2.4, "mean_absolute_difference_in_changes_between_members_as_percent_of_their_mean_size": 125.9}, "r²SCAN-D4 against ωB97M-V": {"on_each_member's_sign": {"agree": 3, "disagree": 0}, "on_each_pair's_order": {"agree": 1, "disagree": 2}, "mean_difference": 0.217, "mean_absolute_difference_as_percent_of_the_mean_size": 4.4, "mean_absolute_difference_in_changes_between_members_as_percent_of_their_mean_size": 155.6}, "B2GP-PLYP-D3(BJ) against ωB97M-V": {"on_each_member's_sign": {"agree": 3, "disagree": 0}, "on_each_pair's_order": {"agree": 3, "disagree": 0}, "mean_difference": 0.153, "mean_absolute_difference_as_percent_of_the_mean_size": 2.6, "mean_absolute_difference_in_changes_between_members_as_percent_of_their_mean_size": 51.9}, "CCSD(T) against ωB97M-V": {"on_each_member's_sign": {"agree": 3, "disagree": 0}, "on_each_pair's_order": {"agree": 3, "disagree": 0}, "mean_difference": -0.00667, "mean_absolute_difference_as_percent_of_the_mean_size": 0.7, "mean_absolute_difference_in_changes_between_members_as_percent_of_their_mean_size": 33.3}}}]}